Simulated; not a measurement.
{"formula": "Nb3V3Sn2", "space_group": "Pmm2", "property": "orbital make-up of the electronic states", "method": {"name": "r²SCAN, with Löwdin's projections of the states", "program": "our DFT code", "known_error": "In our tests on 61 crystals, our DFT code and VASP agreed within 0.05 eV on a centre and 1 point on a share nine times in ten, but another choice of orbitals often changes a share by 10 to 60% of itself, and typically moves a centre by 0.1 eV, or by 0.3 for an early metal's d and 0.7 for a metal's p."}, "notes": ["Our DFT code projects the states on free atoms' orbitals, made orthogonal by Löwdin's method, and our own script averages over energy, so counts and shares are approximate.", "A shell's centre is the mean energy of the middle 80% of its filled states, over all its element's atoms, and its marks are the means around their 10% and 90% points. Its count includes its share of the bonds, so a formally empty shell has one too.", "Energies are from the Fermi level, and states are counted down to −17 eV. A shell may have gaps between its marks, so its centre is a mean and needn't be a level. Weight in a distant band can pull a mark far out, and the centre too.", "Densities of states are of both spins, and are converged to about 5%, except beside narrow peaks and in dips. Those at the Fermi level are averaged over about 0.1 eV, so beside a steep edge they take in its tail.", "The rest of the states lies in shells that aren't named, such as most elements' outer s, or in no orbital, as between the atoms. Most metals' empty p shells aren't projected on, so their neighbours' counts and shares take in part of that weight.", "These states are calculated without spin–orbit coupling, which would split Sn 5p.", "The remaining notes are on the crystal's structure and ground state.", "r²SCAN can give a metal moments that are too large, or that the real one lacks, and can choose the wrong order."], "caution": "The crystal's structure or ground state is in some doubt; see the notes after the results.", "values": {"filled_shells": {"Nb 4d": {"electrons_per_atom": 4.4, "centre_eV": -2.0, "lower_mark_eV": -4.5, "upper_mark_eV": -0.4}, "V 3d": {"electrons_per_atom": 3.9, "centre_eV": -1.33, "lower_mark_eV": -3.2, "upper_mark_eV": -0.3}, "Sn 5s": {"electrons_per_atom": 1.2, "centre_eV": -8.45, "lower_mark_eV": -9.2, "upper_mark_eV": -5.8}, "Sn 5p": {"electrons_per_atom": 3.0, "centre_eV": -3.3, "lower_mark_eV": -4.9, "upper_mark_eV": -1.2}}, "states_at_the_fermi_level_per_eV_per_atom": 0.94, "mean_states_per_eV_per_atom_in_ranges_from_the_fermi_level": {"−1.5 to 0 eV": 1.12, "−0.3 to 0 eV": 1.11, "0 to 0.3 eV": 0.86, "0 to 1.5 eV": 0.72}, "shares_at_the_fermi_level_percent": {"V 3d": 53, "Nb 4d": 34, "Sn 5p": 5, "Sn 5s": 1, "the rest": 7}, "states_at_the_fermi_level_per_eV_per_atom_of_its_element": {"Nb 4d": 0.86, "V 3d": 1.34, "Sn 5s": 0.021, "Sn 5p": 0.18}}, "structure": {"cell": {"a": 5.161, "b": 5.106, "c": 5.203}, "sites": [["Nb", "1a", 0, 0, 0], ["Nb", "2h", 0.5, 0.2496, 0.2502], ["V", "1a", 0, 0, 0.5131], ["V", "2f", 0.2378, 0.5, 0.7689], ["Sn", "1b", 0, 0.5, 0.2719], ["Sn", "1c", 0.5, 0, 0.7485]], "relaxed_in": "r²SCAN", "starting_structure": "a calculated one from the Open Quantum Materials Database"}, "ground_state": {"method": "r²SCAN", "program": "our DFT code", "energy_above_hull_meV_per_atom": 66, "magnetic_order": "ferrimagnetic", "kind_of_order_is_decided_in_this_method": false}, "notes_on_the_results": {"notes": ["Within 1.5 eV of the Fermi level the density of states, per eV and atom and averaged over about 0.1 eV, is highest (1.26) at −0.40 eV. It stays above half of that from −2.23 to +0.33 eV, which reaches beyond those 1.5 eV. Within 1.5 eV of the Fermi level it is lowest (0.48) at +0.45 eV.", "The remaining notes are on the crystal's structure and ground state.", "In its magnetic order, a distortion shifts atoms by up to 0.09 Å, which is averaged out in the structure that is given."]}, "run_times": {"this_property": ["Our DFT code, r²SCAN single point with density of states (32 atoms, 112 k-points, 637-point k-mesh for the density of states, spin-polarised): 20 min on 16 vCPUs (AMD EPYC)."]}}